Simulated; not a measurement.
{"material": "amorphous SiO₂/largely crystalline HfO₂ with an oxide layer of 50% Cs and 50% Nb", "family": "dipole layers between amorphous silica and largely crystalline hafnia", "design": {"dopant": "Cs", "codopant": "Nb", "share": 50}, "added_cations_1e14_per_cm2": {"Cs": 3.63, "Nb": 3.63}, "method": "Learned potentials made this structure. NEP89 quenched the two films, and PET-MAD relaxed them, and then, with every mass set to 25 u, melted the middle of the stack at 5000 K, held it at 3200 K for 4.5 ps, cooled it to 1400 K in 9 ps and then to 100 K, and relaxed it. r²SCAN at 500 eV (PAW, Γ point, dipole correction) then relaxed it for up to 12 steps, towards 0.12 eV/Å. Atoms tagged 0 stayed where the potentials put them, and those tagged 2 moved as one body. The undoped stacks' and crystalline oxides' values were calculated beforehand in the DFT code, with the same PAW files. A threshold shift is the vacuum step of a blank, which is the same stack with a layer of HfO₂, less this stack's.", "check_against_measurements": "This method missed its check: for six elements, differences between mean shifts were 0.32 V off, where 0.25 was allowed and predicting no change gives 0.44. That supports a large change's direction, and not its size. The other quantities are unchecked. No measured shift was compared for Cs. No measured shift was compared for Nb.", "limits": "There is no silicon channel, gate metal or fixed charge, and the layer was put at the interface by hand. The potentials have no explicit long-range electrostatics. PET-MAD's energies favour large dipoles more than r²SCAN's do, so it probably exaggerates differences between layers. The slab's free faces can set its gap. The melt's height is fixed by an assumed volume for each oxide, which the added thickness mostly repeats.", "note": "This is one small glass. Its step scatters from glass to glass by 0.6 to 1.2 V, depending on the layer, so only the mean of many is a prediction. A state's shares are as the DFT code divides it among the atoms, and another division would give other shares.", "zero_of_the_shifts": "The blank only adds HfO₂ to HfO₂, which should shift nothing, yet its vacuum step lies 0.26 ± 0.05 V from that of the stack with no layer, for an unknown cause. So the zero of these shifts is unsure by about that much, and those from the blank were mostly more negative than the measured ones.", "threshold_shift_of_all_cells_V": {"mean": -1.12, "standard_error": 0.103, "cells": 126, "mean_from_the_stack_with_no_layer": -0.86}, "r2SCAN": {"vacuum_step_hafnia_less_silica_eV": -0.663, "slab_gap_eV": 2.848, "highest_filled_state_shares": {"Si": 0.06, "O": 0.92, "Hf": 0.0, "Cs": 0.02, "Nb": 0.0}, "lowest_empty_state_shares": {"Si": 0.0, "O": 0.31, "Hf": 0.02, "Cs": 0.0, "Nb": 0.66}, "threshold_shift_V": -0.188, "largest_force_left_eV_per_angstrom": 0.102, "dopants": {"Cs": {"effective_coordination_number": 6.29, "oxygen_bond_angstrom": 3.155, "share_of_its_oxygens_on_Si": 0.56, "share_of_its_oxygens_on_Hf": 0.26}, "Nb": {"effective_coordination_number": 4.59, "oxygen_bond_angstrom": 1.929, "share_of_its_oxygens_on_Si": 0.19, "share_of_its_oxygens_on_Hf": 0.44}}, "Si_O_Si_bridges": 46, "oxygens_on_one_Si": 4, "O_O_bonds": 0}, "structure_from_the_learned_potentials": {"cell_angstrom": [10.5, 10.5, 30.0], "elements": "Si O Si O O O O O O Si O O O O Si Si O Si O Si O O O O Si O Si Si O O Si O O Si Si Si O O O Si O Si O O O Si Si Si Si O O O O O O O O O O O Si Si O O Si O O Si O O O O O O O Hf Hf O O Hf O O O Hf O O Hf O Hf O O Hf O Hf O O Hf Hf O O Hf O O Hf O O O O Hf Hf Hf O O O O O Hf O Hf O O O O O O O O Hf Hf O O O Hf Hf Hf O O O O O O Hf Hf O O Cs O O Nb Nb O O O O O O Cs Nb O Nb Cs Cs O O", "tags": "00010100001101010001111001111001111101100101001000011001000111011110001111212111112121212121211111221211212122221112212222211211122122121222122211111111111111111111", "positions_angstrom": [[9.522, 5.212, 6.393], [1.116, 10.161, 7.604], [8.882, 2.516, 6.386], [1.898, 9.749, 11.693], [2.77, 6.05, 5.561], [8.553, 2.89, 12.606], [8.828, 3.955, 5.609], [6.67, 3.954, 8.959], [2.35, 8.626, 5.679], [1.227, 9.735, 6.014], [8.585, 5.462, 15.02], [9.902, 5.298, 12.522], [7.623, 1.512, 6.119], [4.688, 8.207, 10.116], [9.323, 7.994, 6.333], [3.387, 4.411, 9.144], [2.025, 3.406, 5.298], [4.542, 7.228, 8.844], [2.175, 1.933, 7.349], [2.981, 0.236, 11.007], [8.657, 1.119, 10.581], [0.84, 1.8, 9.601], [2.683, 1.773, 11.486], [5.944, 7.46, 8.025], [6.15, 8.318, 6.645], [4.497, 10.366, 11.494], [9.474, 6.735, 11.937], [10.134, 7.894, 9.442], [2.876, 0.249, 9.382], [8.635, 5.38, 7.761], [1.447, 2.0, 5.892], [6.864, 9.692, 10.473], [6.491, 2.377, 10.862], [6.768, 7.364, 13.505], [9.933, 3.754, 12.964], [1.535, 2.717, 10.791], [1.71, 0.561, 5.171], [4.285, 3.092, 9.457], [5.851, 8.426, 12.61], [3.375, 7.465, 6.129], [9.518, 6.581, 5.551], [8.111, 2.571, 11.077], [7.717, 8.217, 6.225], [4.246, 5.747, 9.466], [3.365, 7.484, 7.754], [2.111, 4.739, 6.274], [1.564, 8.11, 11.57], [8.258, 4.146, 8.736], [6.875, 0.624, 7.286], [3.033, 4.495, 7.57], [9.944, 7.774, 7.839], [6.034, 5.988, 14.001], [0.553, 3.049, 12.012], [5.924, 9.937, 6.738], [8.842, 2.826, 7.984], [9.443, 9.272, 9.961], [4.935, 7.755, 5.674], [0.576, 4.932, 6.773], [10.242, 9.147, 5.645], [1.166, 7.913, 9.951], [8.218, 10.27, 9.766], [5.816, 2.68, 9.396], [5.98, 1.523, 8.278], [9.39, 6.701, 10.294], [5.501, 9.117, 11.167], [8.762, 3.843, 10.261], [8.035, 7.164, 12.509], [1.67, 0.915, 8.501], [10.326, 1.927, 6.014], [8.086, 10.448, 8.131], [2.112, 4.098, 10.124], [2.686, 7.215, 12.151], [6.846, 9.389, 19.136], [10.144, 9.194, 19.14], [1.429, 4.715, 24.824], [1.376, 10.361, 19.628], [8.434, 6.16, 23.294], [10.248, 1.163, 19.244], [8.435, 8.949, 21.032], [10.16, 7.772, 20.698], [1.425, 3.657, 20.803], [1.421, 1.195, 21.204], [6.677, 2.324, 22.818], [10.16, 2.597, 20.69], [1.422, 2.271, 24.762], [8.691, 2.938, 16.965], [3.178, 3.567, 24.401], [8.381, 3.731, 20.932], [6.679, 3.574, 24.405], [0.661, 4.992, 17.04], [4.932, 9.966, 24.821], [3.186, 2.526, 20.622], [10.176, 7.567, 22.804], [3.089, 7.777, 20.641], [8.416, 1.188, 21.186], [1.49, 6.357, 20.987], [8.54, 10.406, 19.623], [5.16, 0.199, 19.046], [6.682, 10.294, 23.008], [8.435, 9.972, 24.819], [6.709, 2.611, 20.676], [3.182, 5.038, 23.009], [3.199, 4.012, 19.127], [6.586, 7.972, 20.676], [10.179, 10.293, 22.997], [5.031, 1.813, 17.734], [3.177, 2.317, 22.813], [8.493, 6.433, 21.152], [4.932, 0.908, 23.299], [10.182, 8.821, 24.387], [1.43, 0.905, 23.286], [10.171, 2.321, 22.807], [4.748, 8.958, 20.427], [4.939, 3.707, 20.981], [7.12, 1.386, 18.961], [8.43, 2.279, 24.77], [4.932, 6.156, 23.298], [6.198, 4.131, 16.13], [3.183, 8.819, 24.391], [6.692, 7.572, 22.812], [3.186, 7.565, 22.808], [3.184, 10.29, 23.0], [4.926, 4.718, 24.829], [4.67, 9.528, 17.42], [3.398, 6.505, 18.937], [1.432, 7.524, 24.757], [5.114, 1.179, 20.962], [1.3, 5.048, 19.265], [8.389, 5.252, 19.457], [8.442, 7.528, 24.769], [6.681, 5.045, 23.015], [6.608, 3.972, 19.034], [8.43, 0.912, 23.292], [1.431, 6.152, 23.29], [4.944, 5.145, 19.562], [4.925, 2.274, 24.775], [10.082, 3.977, 19.173], [4.937, 7.525, 24.767], [8.431, 4.722, 24.826], [10.181, 5.039, 23.005], [4.799, 6.446, 21.169], [6.687, 8.822, 24.397], [10.177, 3.568, 24.397], [1.433, 9.966, 24.812], [10.3, 3.544, 14.52], [10.29, 7.929, 16.495], [0.072, 7.88, 12.34], [10.168, 6.466, 19.177], [9.588, 4.374, 16.228], [3.802, 7.891, 17.452], [2.49, 8.772, 18.789], [5.341, 6.686, 16.92], [6.614, 6.481, 19.391], [2.784, 7.826, 16.022], [3.108, 0.928, 19.31], [6.86, 1.281, 15.766], [8.771, 0.028, 13.778], [6.658, 2.453, 17.063], [7.206, 7.888, 14.983], [6.805, 5.928, 15.893], [3.04, 5.29, 14.051], [4.358, 10.455, 14.682], [1.416, 8.967, 21.088], [8.223, 5.616, 17.366]]}, "structure_after_r2SCAN": {"cell_angstrom": [10.5, 10.5, 30.0], "elements": "Si O Si O O O O O O Si O O O O Si Si O Si O Si O O O O Si O Si Si O O Si O O Si Si Si O O O Si O Si O O O Si Si Si Si O O O O O O O O O O O Si Si O O Si O O Si O O O O O O O Hf Hf O O Hf O O O Hf O O Hf O Hf O O Hf O Hf O O Hf Hf O O Hf O O Hf O O O O Hf Hf Hf O O O O O Hf O Hf O O O O O O O O Hf Hf O O O Hf Hf Hf O O O O O O Hf Hf O O Cs O O Nb Nb O O O O O O Cs Nb O Nb Cs Cs O O", "tags": "00010100001101010001111001111001111101100101001000011001000111011110001111212111112121212121211111221211212122221112212222211211122122121222122211111111111111111111", "positions_angstrom": [[9.522, 5.212, 6.393], [1.116, 10.161, 7.604], [8.882, 2.516, 6.386], [1.964, 9.742, 11.692], [2.77, 6.05, 5.561], [8.517, 2.908, 12.584], [8.828, 3.955, 5.609], [6.67, 3.954, 8.959], [2.35, 8.626, 5.679], [1.227, 9.735, 6.014], [8.353, 5.138, 14.677], [9.962, 5.295, 12.511], [7.623, 1.512, 6.119], [4.657, 8.277, 10.055], [9.323, 7.994, 6.333], [3.387, 4.416, 9.144], [2.025, 3.406, 5.298], [4.542, 7.228, 8.844], [2.175, 1.933, 7.349], [2.998, 0.257, 10.978], [8.669, 1.132, 10.567], [0.821, 1.786, 9.583], [2.662, 1.783, 11.463], [5.944, 7.46, 8.025], [6.15, 8.318, 6.645], [4.529, 10.448, 11.431], [9.556, 6.722, 11.889], [10.175, 7.915, 9.428], [2.888, 0.261, 9.36], [8.635, 5.38, 7.761], [1.447, 2.0, 5.892], [6.862, 9.732, 10.398], [6.485, 2.371, 10.853], [6.758, 7.348, 13.276], [9.908, 3.738, 12.939], [1.509, 2.717, 10.762], [1.71, 0.561, 5.171], [4.284, 3.1, 9.452], [5.881, 8.478, 12.487], [3.375, 7.465, 6.129], [9.518, 6.581, 5.551], [8.1, 2.578, 11.058], [7.717, 8.217, 6.225], [4.25, 5.752, 9.469], [3.365, 7.484, 7.754], [2.111, 4.739, 6.274], [1.642, 8.104, 11.515], [8.258, 4.146, 8.736], [6.875, 0.624, 7.286], [3.033, 4.495, 7.57], [9.944, 7.774, 7.839], [5.969, 5.969, 13.597], [0.51, 3.034, 11.961], [5.924, 9.937, 6.738], [8.842, 2.826, 7.984], [9.45, 9.268, 9.966], [4.935, 7.755, 5.674], [0.576, 4.932, 6.773], [10.242, 9.147, 5.645], [1.213, 7.985, 9.9], [8.242, 10.283, 9.753], [5.813, 2.682, 9.394], [5.98, 1.523, 8.278], [9.494, 6.674, 10.252], [5.497, 9.183, 11.084], [8.764, 3.851, 10.255], [8.116, 7.225, 12.4], [1.67, 0.915, 8.501], [10.326, 1.927, 6.014], [8.086, 10.448, 8.131], [2.095, 4.095, 10.098], [2.767, 7.18, 12.017], [6.442, 9.474, 18.567], [9.741, 9.28, 18.537], [1.02, 4.858, 24.228], [0.969, 10.462, 19.033], [8.025, 6.303, 22.698], [9.843, 1.258, 18.641], [8.043, 9.082, 20.453], [9.766, 7.902, 20.118], [0.983, 3.774, 20.17], [1.002, 1.324, 20.595], [6.268, 2.467, 22.222], [9.751, 2.697, 20.068], [1.013, 2.415, 24.165], [8.262, 2.82, 16.494], [2.768, 3.71, 23.804], [7.997, 3.841, 20.364], [6.27, 3.717, 23.809], [0.464, 5.135, 16.605], [4.523, 10.109, 24.225], [2.77, 2.631, 20.026], [9.766, 7.71, 22.207], [2.68, 7.89, 20.062], [8.012, 1.308, 20.579], [1.091, 6.501, 20.421], [8.134, 10.497, 19.033], [4.745, 0.277, 18.489], [6.273, 10.437, 22.411], [8.025, 10.115, 24.222], [6.292, 2.715, 20.1], [2.773, 5.181, 22.413], [2.814, 4.084, 18.539], [6.192, 8.072, 20.093], [9.769, 10.436, 22.401], [4.589, 1.865, 17.166], [2.768, 2.46, 22.217], [8.051, 6.594, 20.587], [4.523, 1.052, 22.702], [9.773, 8.964, 23.791], [1.02, 1.049, 22.69], [9.761, 2.464, 22.211], [4.342, 9.067, 19.85], [4.526, 3.822, 20.404], [6.666, 1.456, 18.406], [8.021, 2.422, 24.174], [4.523, 6.3, 22.701], [5.777, 4.137, 15.627], [2.774, 8.962, 23.795], [6.283, 7.715, 22.216], [2.776, 7.709, 22.212], [2.775, 10.433, 22.404], [4.517, 4.861, 24.233], [4.316, 9.57, 16.863], [2.952, 6.583, 18.374], [1.022, 7.667, 24.16], [4.686, 1.303, 20.384], [0.925, 5.176, 18.662], [7.976, 5.356, 18.964], [8.032, 7.671, 24.173], [6.272, 5.188, 22.419], [6.202, 4.063, 18.478], [8.02, 1.056, 22.696], [1.022, 6.295, 22.694], [4.53, 5.235, 18.982], [4.516, 2.418, 24.178], [9.64, 4.043, 18.45], [4.528, 7.668, 24.171], [8.022, 4.866, 24.229], [9.771, 5.182, 22.408], [4.395, 6.566, 20.57], [6.278, 8.965, 23.801], [9.768, 3.711, 23.8], [1.024, 10.109, 24.215], [10.318, 3.431, 14.465], [10.028, 7.872, 15.892], [0.168, 7.844, 12.304], [9.752, 6.537, 18.666], [9.324, 4.283, 16.011], [3.424, 7.956, 16.887], [2.097, 8.873, 18.192], [4.914, 6.636, 16.408], [6.218, 6.581, 18.808], [2.442, 7.924, 15.443], [2.695, 1.021, 18.725], [6.368, 1.287, 15.209], [8.443, 0.077, 13.73], [6.254, 2.465, 16.514], [7.119, 7.75, 14.814], [6.489, 5.898, 15.553], [2.925, 5.208, 13.884], [3.582, 10.995, 14.487], [1.014, 9.103, 20.498], [7.895, 5.651, 16.91]]}, "run_times": ["melt and quench of 2 cells with the learned potential PET-MAD, 64 runs (164 atoms): 2,175 to 7,073 s each on 4 vCPUs (AMD EPYC, Intel Xeon).", "r²SCAN relaxation, 127 runs (164 atoms): 113 to 1,420 s each on 16 vCPUs (AMD EPYC, Intel Xeon).", "HSE06 single point, 4 runs (164 atoms): 481 to 994 s each on 16 vCPUs (AMD EPYC, Intel Xeon)."]}